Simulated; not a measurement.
{"formula": "Ni2RhPt", "space_group": "I4/mmm", "property": "magnetocrystalline anisotropy and orbital moments", "method": {"name": "r²SCAN with spin–orbit coupling, in the projected form, by second variation, summed by tetrahedra", "program": "dft", "known_error": "On 20 ferromagnetic metals in our tests, given their measured structures and orders, it had the measured easy direction for 16 and the anisotropy constant within a factor of two for 10, but another order can reverse its sign. r²SCAN has no unique form for spins that can tilt. On 60 random magnets with small cells, in the DFT code but with smearing, older PAW data and coarser k-meshes, the spin–orbit part in its multicollinear form, which we trust less, differed from the projected form's by a median of 21%, and had the other sign for 6. In the projected form, second variation came within 10% of self-consistent runs for 56 of the 58 of those that had both."}, "notes": ["The anisotropy field is 2K/M, the magnetic hardness is √(K/μ₀M²), and the bound on the energy product is for a coercivity as large as that field.", "With so heavy an element, second variation can be a third off a self-consistent result.", "The anisotropy is for 0 K, and includes the dipolar energy. We haven't tested the orbital moments against measurements.", "The remaining notes are on the crystal's structure and ground state.", "The magnetic orders were compared without spin–orbit coupling, which is strong on Rh, and can change which is lowest.", "r²SCAN can give a metal moments that are too large, or that the real one lacks, and can choose the wrong order."], "structure": {"cell": {"a": 3.773, "c": 7.177}, "sites": [["Ni", "4d", 0, 0.5, 0.25], ["Rh", "2a", 0, 0, 0], ["Pt", "2b", 0, 0, 0.5]], "relaxed_in": "r²SCAN", "starting_structure": "a calculated one from the Alexandria database"}, "values": {"anisotropy_constant_MJ_per_m3": 5.78, "anisotropy_energy_meV_per_magnetic_atom": 0.61, "easy_axis": "c", "direction_is_clear_of_the_k_point_error": true, "anisotropy_field_T": 21, "magnetic_hardness_parameter": 3.84, "bound_on_the_energy_product_kJ_per_m3": 98, "spin_magnetisation_T": 0.7, "orbital_moments_μB": {"spins along c": {"Ni": 0.062, "Rh": 0.056, "Pt": 0.098}, "spins along a": {"Ni": 0.034, "Rh": 0.064, "Pt": 0.131}}}, "ground_state": {"method": "r²SCAN", "program": "dft", "energy_above_hull_meV_per_atom": 23, "magnetic_order": "ferromagnetic"}, "notes_on_the_results": {"notes": ["Spin–orbit coupling is added to the collinear state by second variation. In r²SCAN the spin moments within atomic spheres are Ni 0.99, Rh 0.87, Pt 0.41 μB. The magnetic atoms are taken to be those of Ni and Rh.", "The easy axis is c. Spins at right angles to it, along a, cost 0.61 meV per magnetic atom more, so K = 5.78 MJ/m³, to within about 0.20 from the k-points and how they are summed.", "In meV per magnetic atom, the energy along a less that along c is made of +0.63 from spin–orbit coupling in second variation with smearing, −0.02 from removing the smearing and +0.00 from the dipolar fields between the atoms (without a sample's shape). Half the change in each element's spin–orbit energy is Ni +0.03, Rh +0.29, Pt +0.25. That splits what two elements cause together equally between them, and would add up to the first part if second order were exact.", "Orbital moments are means over a site's atoms, projected on orthogonalised (Löwdin) atomic orbitals, in second variation, and positive where parallel to the atom's spin.", "The dipolar part is summed over the spin density of the run without spin–orbit coupling. It leaves out each atom's field on itself, taking an atom to be all the points that lie nearest to it.", "In its projected form, r²SCAN sees the spin density only along the direction that is being tested, so a tilt of the spins away from that direction has no exchange field.", "The finest k-mesh has 23,328 points. The directions' energies are summed on it by tetrahedra, which have no smearing but converge more slowly with the k-mesh. The density, the spin and orbital moments and the elements' shares have a Gaussian smearing of 0.1 eV. The PAW data and the cutoff, of 627 eV, are the defaults of the DFT code."]}, "run_times": {"this_property": ["r²SCAN single point (4 atoms, 864 k-points, spin-polarised): 15 s on 4 vCPUs (Intel Xeon).", "NumPy and SciPy, dipolar sum over the spin density: 1 s on 4 vCPUs (Intel Xeon).", "r²SCAN single point with force-theorem magnetic anisotropy, continued from the converged state, 2 runs (4 atoms, 864 k-points, spin-polarised): 87 s (6,912-point k-mesh for the non-self-consistent bands) and 3.1 min (23,328-point k-mesh for the non-self-consistent bands) on 4 vCPUs (Intel Xeon).", "Together these used 19 vCPU-minutes."]}}